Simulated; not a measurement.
{"property": "formation energy and charge levels of a defect in a 2D semiconductor or insulator", "host": "monolayer SnS₂ (1T)", "formula": "SnS2", "defect": "Cr on a site of Sn", "symbol": "Cr_Sn", "series": ["Atoms on a site of Sn, in monolayer SnS₂, with what is put in changing", "Monolayers with Cr on the site of a cation, with the host changing"], "method": "Plane-wave PAW DFT in our DFT code, on a free-standing monolayer that repeats only in its plane, with no symmetry and no vibrations. r²SCAN+rVV10 made 96 rough relaxations in a cell of 36 sites at one k-point, from different sites, remade bonds, random moves and net spins, and from the lowest neutral shapes among 120 relaxations in a learned potential. The search had no starts from the learned potential PET-MAD. In 3,051 other cases its starts gave a neutral form over 0.1 eV (4% of a typical gap) below the other first starts' in 1.0%, and such a form of another defect in 2.4%. That test covered only neutral states. r²SCAN+rVV10 relaxed the lowest few at each charge in the main cell of 108 sites at Γ, and HSE06, which has no dispersion here, relaxed the lowest few of those, and each charge's shape at the next. r²SCAN+rVV10 also tried HSE06's lowest. rev-vdW-DF2 relaxed only r²SCAN+rVV10's lowest, or failing that HSE06's. Each of these three functionals has its own lattice, which is held. Forces were brought under 0.025 eV/Å. The charges from −2 to +2 were tried. The screened hybrid is a single point on HSE06's structure. It is r²SCAN with a share of exact exchange that follows the sheet's calculated screening, from 13% at short range to 100% at long range. Spin–orbit coupling is only in the values that name it, which are single points with any moment along the normal. Each listed charge's lowest state in the main cell was tested by our DFT code's search for lower electronic states. A charged cell is corrected to a lone defect by our own form of the dielectric-slab correction (after Komsa and others, Phys. Rev. X 4, 031044), with r²SCAN+rVV10's static polarisabilities and the far atoms' potentials.", "lab_check_and_known_error": "This kind missed its lab check for levels, sites and ionisation energies, and passed it for the type of doping. The levels were measured by tunnelling in Mo and W dichalcogenides on substrates, while these sheets are free, and are themselves uncertain by 0.1 to 0.35 eV. With spin–orbit shifts added, HSE06's one-electron levels missed 21 measured depths by 0.30 eV on average (14% of the gap, against a mark of 10%), mostly by being shallower, and ordered 87% of clearly different pairs rightly. Its charge transition levels missed 12 by 0.29 eV (15%), the screened hybrid's by 0.27 (14%), and both ordered only 55% rightly. HSE06 had the measured type of doping in 24 of 26 cases, and the site, shape or spin in 10 of 14, some of them measured on thicker crystals, and two hosts' ionisation energies missed by 3% on average. Before doubtful measurements were set aside those were 25 of 29, 10 of 15 and, for three hosts, 6%. No formation energy was checked against a measurement. In r²SCAN+rVV10, and mostly in Mo and W dichalcogenides, a cell about twice as large moved formation energies and levels by 0.02 eV on average (under 1% of the mean energy or gap), though a shallow carrier's can move by 0.2. In that functional VASP repeated 49 formation energies to 0.02 eV on average (0.7% of their mean size), and 99 levels to under 0.01 eV (0.3% of the gap). In 59 cases from across this kind, a search with three times the starts found an HSE06 state that was over 0.1 eV lower (4% of a typical gap) at 10 of 195 charges, by up to 0.85 eV, though at none in a Mo or W dichalcogenide.", "definitions": "A defect counts as named while its guests stay near their sites and no other atom leaves its own by most of a bond. Other defects of the same atoms, such as swaps, weren't searched in full. Charge transition levels are thermodynamic, between the lowest shapes and spins found at each charge, and include the weakly screened energy of charging a sheet in vacuum. Of the band gaps, only the screened hybrid's and G₀W₀'s have that energy too, so a level just beyond another method's edge (a negative depth) can be inside a free sheet's gap. The screened hybrid's depths can be a few tenths of an eV too large, as its gap is mostly wider than G₀W₀'s and lacks spin–orbit coupling. A substrate or a dielectric would narrow the gap, and make donors and acceptors shallower. A carrier spreads over the cell if its mean weight on the outer half of the atoms is over 60% of that on all. A charge that is only such a carrier isn't counted, and a method that doesn't hold a charge has no value for its levels. A defect that is positive at mid-gap acts as a donor, and one that is negative as an acceptor, while a neutral one may still be a deep trap. There two charges are given where a level lies within 0.1 eV, and a neutral defect's spread carrier counts as given up. The screening length is 2π times the in-plane polarisability. One-electron levels are Kohn–Sham eigenvalues above that method's valence band, aligned by the far atoms with no charge correction. They're among the ten bands on either side of the last filled one, less those that spread over the cell. Without spin or spin–orbit coupling each holds two electrons. HSE06's solid reservoirs have r²SCAN+rVV10's cells, which are scaled to its own minimum unless they hold layers, chains or molecules. In a limit that is rich in one of the host's elements, the monolayer sets the other's, and no further compound is considered. A method in which the monolayer is unstable against its elements has no such limits. Heights count from the bent sheet, and nearest atoms are in Å from the defect's middle, with z along the normal. Moments are Hirshfeld's. A small v is a vacancy.", "notes": ["The functionals differ over magnetic metals, and HSE06 suits them least, so formation energies from metallic Cr are less sure, though the levels don't rest on that. In HSE06, r²SCAN+rVV10 and rev-vdW-DF2 that metal has 3.2, 2.4 and 0.7 μB, and a cohesion of 2.8, 3.7 and 4.3 eV an atom.", "Cr_Sn(+1) is counted, in r²SCAN+rVV10 and the runs that start from it, with another shape. There: One Cr lies 0.31 Å along the normal and 0.09 Å sideways from a site of Sn, with 6 S at 2.24, 2.32 (×2), 2.48 (×2) and 2.57 Å.", "Cr_Sn(+1) has another spin within 0.05 eV in HSE06, so its spin is undecided.", "Cr_Sn(+1) has opposed moments in HSE06, which favours them, so it may be a broken-symmetry stand-in for the true spin state. Its largest moment is 2.8 μB there, and 2.4 in r²SCAN+rVV10.", "Cr_Sn(+1) ended with other moments in rev-vdW-DF2 than it started with.", "Cr_Sn(0) has another spin within 0.05 eV in HSE06, so its spin is undecided.", "Cr_Sn(0) has opposed moments in HSE06, which favours them, so it may be a broken-symmetry stand-in for the true spin state. Its largest moment is 2.9 μB there, and 2.6 in r²SCAN+rVV10.", "In HSE06 the level to the charge +2 lies well inside the valence band, and isn't listed.", "At the charge -2, HSE06 didn't hold a further electron at the defect.", "In the screened hybrid the charge +1 isn't listed as stable, since it's the lowest only at Fermi levels where the perfect sheet itself traps carriers, or within 0.05 eV of those."], "host_values": {"lattice_constants_Å": {"HSE06": [3.66], "r²SCAN+rVV10": [3.655], "rev-vdW-DF2": [3.683]}, "bonds_in_HSE06_Å": {"Sn–S": [2.56]}, "band_gap_eV": {"HSE06": 2.52, "screened hybrid": 3.58, "r²SCAN+rVV10": 1.95, "rev-vdW-DF2": 1.48, "r²SCAN+rVV10 with spin–orbit coupling": 1.96, "G₀W₀ from r²SCAN, on HSE06's structure": 3.38}, "valence_band_from_the_vacuum_eV": {"HSE06": -7.44, "screened hybrid": -8.03, "r²SCAN+rVV10": -7.11, "rev-vdW-DF2": -6.95, "r²SCAN+rVV10 with spin–orbit coupling": -7.11}, "static_screening_length_in_r²SCAN+rVV10_Å": 46.2, "carriers_trapped_by_the_perfect_sheet": {"about": "In the same cells and methods, the sheet with no defect was searched for a pair of holes or of electrons that traps itself, from joined atoms and broken bonds, and in HSE06 for a single carrier, from a few distortions. A positive depth means that they are lower trapped than in the band, and a negative one that the state is metastable. No barrier to trapping was calculated, and none of this was checked against a measurement.", "states": [{"carriers": "two holes", "structure_in_HSE06": "Of the host's atoms, these have drawn together: S–S from 3.66 to 2.11 Å. Of the host's atoms, these have drawn apart: S–Sn from 2.56 to 3.73 Å and S–Sn from 2.56 to 3.74 Å. The sheet bends by 0.2 Å across the cell.", "transition": "(+2/0)", "above_the_valence_band_eV": {"HSE06": 0.08, "screened hybrid": 0.51, "r²SCAN+rVV10": -0.37}}]}, "formation_energy_eV_per_formula_unit": {"HSE06": -1.36, "r²SCAN+rVV10": -1.38, "rev-vdW-DF2": -1.11}}, "formation_energy_when_neutral_eV": {"from bcc Cr and α-Sn": {"HSE06": -0.02, "r²SCAN+rVV10": -0.01, "rev-vdW-DF2": 0.13}, "on the two limits": "They are lower bounds, since a guest's own compounds with the host's elements may form first, which can raise them by several eV.", "Sn-rich, with Cr from bcc Cr": {"HSE06": -0.02, "r²SCAN+rVV10": -0.01, "rev-vdW-DF2": 0.13}, "S-rich, with Cr from bcc Cr": {"HSE06": -1.38, "r²SCAN+rVV10": -1.39, "rev-vdW-DF2": -0.98}}, "charge_with_the_Fermi_level_at_mid_gap": {"HSE06": "-1", "screened hybrid": "-1", "r²SCAN+rVV10": "-1", "rev-vdW-DF2": "0 or -1"}, "charges_stable_within_the_gap": {"HSE06": [0, -1], "screened hybrid": [0, -1]}, "charge_transition_levels": [{"transition": "(+1/0)", "from_the_vacuum_eV": {"HSE06": -7.49, "screened hybrid": -7.56, "r²SCAN+rVV10": -7.29, "rev-vdW-DF2": -6.96, "r²SCAN+rVV10 with spin–orbit coupling": -7.28}, "above_the_valence_band_eV": {"HSE06": -0.04, "screened hybrid": 0.46, "r²SCAN+rVV10": -0.17, "rev-vdW-DF2": -0.02, "r²SCAN+rVV10 with spin–orbit coupling": -0.17}, "below_the_conduction_band_eV": {"HSE06": 2.57, "screened hybrid": 3.12, "r²SCAN+rVV10": 2.12, "rev-vdW-DF2": 1.5, "r²SCAN+rVV10 with spin–orbit coupling": 2.13}, "notes_on_the_results": {"caution": ["In HSE06 and the screened hybrid the perfect sheet's own level for trapped holes is deeper than this one or within 0.2 eV of it, so in this step the defect holds them little better, if at all. At the charge +1, r²SCAN+rVV10 has another shape or spin than HSE06, and rev-vdW-DF2 starts from that."]}}, {"transition": "(0/-1)", "from_the_vacuum_eV": {"HSE06": -6.71, "screened hybrid": -6.78, "r²SCAN+rVV10": -6.54, "rev-vdW-DF2": -6.26, "r²SCAN+rVV10 with spin–orbit coupling": -6.54}, "above_the_valence_band_eV": {"HSE06": 0.73, "screened hybrid": 1.24, "r²SCAN+rVV10": 0.57, "rev-vdW-DF2": 0.69, "r²SCAN+rVV10 with spin–orbit coupling": 0.57}, "below_the_conduction_band_eV": {"HSE06": 1.8, "screened hybrid": 2.34, "r²SCAN+rVV10": 1.38, "rev-vdW-DF2": 0.8, "r²SCAN+rVV10 with spin–orbit coupling": 1.39}}], "agreement_of_the_methods": "HSE06, r²SCAN+rVV10 and rev-vdW-DF2 all put the formation energy from the elements within 0.15 eV of zero. HSE06, screened hybrid, r²SCAN+rVV10 and rev-vdW-DF2 agree on its charge at mid-gap, though a level lies close to there. From the vacuum, the 4 functionals' (+1/0) levels span 0.60 eV, or 24% of HSE06's gap. From the vacuum, the 4 functionals' (0/-1) levels span 0.52 eV, or 21% of HSE06's gap.", "states": [{"charge": 1, "method": "HSE06", "net_spin_μB": 1, "structure": "One Cr lies 0.09 Å along the normal and 0.17 Å sideways from a site of Sn, with 6 S at 2.28, 2.40, 2.43 (×3) and 2.47 Å. Around a taken site of Sn, S–S has closed from 3.59 to 3.06 Å. Of the host's atoms, these have drawn apart: S–Sn from 2.56 to 3.12 Å. The sheet bends by 0.1 Å across the cell.", "largest_moments_μB": ["Cr 2.83", "S -0.62", "S -0.44", "S -0.42", "S -0.09", "S -0.09", "S -0.06"], "Bader_charges_e": ["Cr +1.42"], "one_electron_levels_in_the_gap_eV": {"HSE06": ["1.01: up, empty, 88% on S, 6% on Cr, 6% on Sn", "1.07: up, empty, 87% on S, 7% on Cr, 6% on Sn"], "r²SCAN+rVV10 with spin–orbit coupling": ["0.22: empty", "0.40: empty", "1.74: empty", "1.78: empty"]}, "charge_correction_eV": 0.59, "nearest_atoms": ["Cr 0.00 0.00 -0.08", "S 0.07 -1.80 -1.47", "S -0.19 2.05 1.20", "S -1.77 1.15 -1.26", "S -1.75 -0.93 1.39", "S 1.67 -0.90 1.38", "S 1.66 1.10 -1.47", "Sn 1.76 -3.05 0.08", "Sn 3.53 0.11 -0.05", "Sn -3.73 0.10 0.11", "Sn 1.71 3.26 -0.15", "Sn -2.01 3.41 -0.02", "Sn -2.09 -3.15 0.34"], "next_states_found": [{"higher_by_eV": {"HSE06": 0.01}, "net_spin_μB": 1, "structure": "One Cr lies 0.17 Å sideways from a site of Sn, with 6 S at 2.33, 2.36, 2.39 (×2), 2.45 and 2.48 Å. Around a taken site of Sn, S–S has closed from 3.59 to 3.11 Å and S–S has closed from 3.59 to 3.15 Å. Its moments are opposed (a broken-symmetry state), so this isn't a true gap between multiplets."}, {"higher_by_eV": {"HSE06": 0.04}, "net_spin_μB": 3, "structure": "One Cr lies 0.08 Å along the normal and 0.17 Å sideways from a site of Sn, with 6 S at 2.29, 2.39 (×3), 2.42 and 2.49 Å. Around a taken site of Sn, S–S has closed from 3.59 to 3.03 Å. Its moments are opposed (a broken-symmetry state), so this isn't a true gap between multiplets."}]}, {"charge": 0, "method": "HSE06", "net_spin_μB": 2, "structure": "One Cr lies 0.13 Å sideways from a site of Sn, with 6 S at 2.42 (×4) and 2.46 (×2) Å. Around a taken site of Sn, S–S has closed from 3.59 to 3.08 Å.", "largest_moments_μB": ["Cr 2.94", "S -0.42", "S -0.42", "S -0.06", "S -0.06"], "Bader_charges_e": ["Cr +1.42"], "one_electron_levels_in_the_gap_eV": {"HSE06": ["0.09: up, filled, 92% on S, 7% on Sn", "1.02: up, empty, 91% on S, 5% on Sn"], "r²SCAN+rVV10 with spin–orbit coupling": ["0.10 (×2): filled", "0.37: empty"]}, "nearest_atoms": ["Cr 0.00 0.00 0.00", "S -0.14 2.08 1.23", "S -1.73 1.16 -1.24", "S 1.72 -0.93 1.40", "S -0.05 -1.96 -1.40", "S -1.77 -0.93 1.43", "S 1.69 1.06 -1.43", "Sn 1.76 -3.05 0.00", "Sn -1.86 -3.04 0.02", "Sn 3.56 0.09 -0.02", "Sn 1.75 3.23 -0.14", "Sn -3.68 0.10 0.14", "Sn -1.96 3.40 0.00"], "next_states_found": [{"higher_by_eV": {"HSE06": 0.02}, "net_spin_μB": 4, "structure": "One Cr lies 0.15 Å sideways from a site of Sn, with 6 S at 2.40 (×2), 2.42 (×2) and 2.46 (×2) Å. Around a taken site of Sn, S–S has closed from 3.59 to 3.04 Å."}, {"higher_by_eV": {"HSE06": 0.04}, "net_spin_μB": 2, "structure": "One Cr lies 0.07 Å along the normal and 0.07 Å sideways from a site of Sn, with 6 S at 2.37, 2.42 (×3) and 2.46 (×2) Å. Its moments are opposed (a broken-symmetry state), so this isn't a true gap between multiplets."}]}, {"charge": -1, "method": "HSE06", "net_spin_μB": 3, "structure": "One Cr lies on a site of Sn, with 6 S at 2.46 Å.", "largest_moments_μB": ["Cr 2.99"], "Bader_charges_e": ["Cr +1.45"], "one_electron_levels_in_the_gap_eV": {"HSE06": ["0.09 (×2): up, filled, 92% on S, 6% on Sn", "0.01: down, filled, 94% on S", "0.07: down, filled, 92% on S, 8% on Sn"], "r²SCAN+rVV10 with spin–orbit coupling": ["0.07 (×7): filled", "0.10: filled", "0.14 (×5): filled", "0.17: filled"]}, "charge_correction_eV": 0.61, "nearest_atoms": ["Cr 0.00 0.00 0.00", "S 0.00 2.02 1.40", "S 1.75 -1.01 1.40", "S 0.00 -2.02 -1.40", "S -1.75 1.01 -1.40", "S 1.75 1.01 -1.40", "S -1.75 -1.01 1.40", "Sn -1.79 3.11 0.00", "Sn 1.79 -3.11 0.00", "Sn 3.59 0.00 0.00", "Sn 1.79 3.11 0.00", "Sn -1.79 -3.11 0.00", "Sn -3.59 0.00 0.00"]}], "run_times": ["r²SCAN+rVV10 single point in our DFT code (36 atoms): 12 s on 4 vCPUs (AMD EPYC).", "r²SCAN+rVV10 rough relaxations of the search, up to eight in turn, in our DFT code, 22 runs (36 atoms): 45 to 990 s each on 4 vCPUs (AMD EPYC 9755).", "relaxations with a learned potential, and not DFT (36 atoms): 2 s on one shared H100.", "r²SCAN+rVV10 single point in our DFT code, 6 runs (108 atoms): 27 to 148 s each on 16 vCPUs (AMD EPYC, AMD EPYC 9755).", "r²SCAN+rVV10 relaxation in our DFT code, 17 runs (108 atoms): 117 to 603 s each on 16 vCPUs (AMD EPYC 9755, Intel Xeon 6975P-C).", "HSE06 single point in our DFT code (108 atoms): 14 s on one H100.", "HSE06 relaxation in our DFT code, 22 runs (108 atoms): 19 to 43 s each on one H100.", "HSE06 search for a lower electronic state in our DFT code, 6 runs (108 atoms): 35 to 79 s each on one H100.", "r²SCAN+rVV10 search for a lower electronic state in our DFT code, 4 runs (108 atoms): 324 to 382 s each on 16 vCPUs (AMD EPYC 9755).", "screened hybrid single point in our DFT code (108 atoms): 26 s on one H200.", "screened hybrid single point with a search for a lower electronic state in our DFT code, 4 runs (108 atoms): 77 to 95 s each on one H100.", "rev-vdW-DF2 single point in our DFT code (108 atoms): 23 s on 16 vCPUs (AMD EPYC).", "rev-vdW-DF2 relaxation with a search for a lower electronic state in our DFT code, 4 runs (108 atoms): 201 to 396 s each on 16 vCPUs (AMD EPYC 9755, Intel Xeon 6975P-C).", "r²SCAN+rVV10 spin–orbit single point in our DFT code (108 atoms): 13 s on one H200.", "r²SCAN+rVV10 spin–orbit single point with a search for a lower electronic state in our DFT code, 4 runs (108 atoms): 25 to 27 s each on one H100."]}